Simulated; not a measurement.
{"formula": "Fe2NiSi", "space_group": "I4/mmm", "property": "plasma frequency and Fermi velocity", "method": {"name": "r²SCAN", "program": "The DFT code and BoltzTraP2 26.3.1", "known_error": "In our tests on 28 metals, its plasma frequencies missed the measured ones by 13% in the median and were mostly too high, most of all in the magnets Fe and FeSn, at 1.7 and 2.6 times the measured."}, "notes": ["BoltzTraP2 interpolated the bands from 399 irreducible k-points. The sums over the Fermi surface are at 300 K, without spin–orbit coupling. The plasma frequency is Drude's, unscreened. All electrons are taken to have one mean free path λ, which isn't calculated. Correlations that make electrons heavier are left out.", "These are the figures of the magnetic order that is given, and can change much with that order.", "The remaining notes are on the crystal's structure and ground state.", "r²SCAN puts the magnetic metals Cr, Fe and Co too low in energy beside many of their compounds, so one that has been made can seem unstable, most of all where that element is among its competing phases.", "r²SCAN can give a metal moments that are too large, or that the real one lacks, and can choose the wrong order."], "caution": "The crystal's structure or ground state is in some doubt; see the notes after the results.", "values": {"plasma_frequency_eV": 5.69, "rms_fermi_velocity_1e5_m_per_s": 6.45, "resistivity_times_mean_free_path_1e-16_ohm_m2": 10.6, "lowest_plasma_frequency_eV": 5.5, "highest_plasma_frequency_eV": 6.06, "resistivity_times_mean_free_path_along_best_axis_1e-16_ohm_m2": 10.2, "resistivity_times_mean_free_path_along_worst_axis_1e-16_ohm_m2": 10.8, "spin_polarisation_of_current_percent": 52}, "structure": {"cell": {"a": 3.438, "c": 7.519}, "sites": [["Fe", "4d", 0, 0.5, 0.25], ["Ni", "2a", 0, 0, 0], ["Si", "2b", 0, 0, 0.5]], "relaxed_in": "r²SCAN", "starting_structure": "a calculated one from the Alexandria database"}, "ground_state": {"method": "r²SCAN", "program": "dft", "energy_above_hull_meV_per_atom": 31, "magnetic_order": "ferromagnetic"}, "notes_on_the_results": {"notes": ["The plasma frequency is 5.50 eV in the ab plane and 6.06 along c, with a root mean square of 5.69.", "The resistivity times λ is 10.8 × 10⁻¹⁶ Ω m² in the ab plane and 10.2 along c, with a harmonic mean of 10.6.", "The mean plasma frequency is 4.97 eV for the majority spin and 2.78 eV for the minority spin, which add in squares. In these sums the two spins have 0.15 and 0.18 states per eV and atom, with root-mean-square velocities of 8.24 and 4.32 × 10⁵ m/s. With one relaxation time, the current's spin polarisation is 52%, in favour of the majority spin.", "The remaining notes are on the crystal's structure and ground state.", "Another structure of this formula, one from the Materials Project in space group F-43m, lies 18 meV per atom below the crystal."]}, "run_times": {"this_property": ["r²SCAN single point with band energies (4 atoms, 4,800 k-points, bands at 153 k-points, spin-polarised): 35 s on 4 vCPUs (Intel Xeon).", "r²SCAN single point with band energies, 2 runs (4 atoms, 4,800 k-points, spin-polarised): 11 s (bands at 320 k-points) and 12 s (bands at 399 k-points) on 16 vCPUs (Intel Xeon).", "BoltzTraP2, band interpolation and Boltzmann transport, 2 runs (4 atoms, 7 bands): 16 s (153 irreducible k-points) and 19 s (399 irreducible k-points) on 4 vCPUs (Intel Xeon).", "Together these used 11 vCPU-minutes."]}}